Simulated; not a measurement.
{"formula": "Na2Ge3P3", "space_group": "C2/m", "property": "lattice thermal conductivity", "of": {"temperature_K": 600}, "method": {"name": "the phonons' Boltzmann equation with three-phonon, four-phonon and isotope scattering, and wave-like tunnelling between branches, on forces from r²SCAN", "program": "The DFT code, phono3py 4.13 and FourPhonon 1.3, with our own scripts for the force constants", "known_error": "In our tests near 300 K, some in PBEsol, crystals that were too anharmonic for this method or had imaginary modes came out at 0.3 to 4 times the measured value."}, "notes": ["The crystal is taken as perfectly ordered, and any mixing of its elements on one kind of site, as in a solid solution, would usually lower the conductivity, and greatly if their masses differ widely.", "An element's sites are numbered in the order in which the structure lists them.", "Wavevectors q are in the reciprocal axes of the conventional cell.", "The remaining notes are on the crystal's structure and ground state.", "The gap in r²SCAN is typically 20 to 30% too narrow, by our tests."], "caution": "Some of these results are doubtful; see the notes after them.", "structure": {"cell": {"a": 17.614, "b": 3.615, "c": 11.374, "beta": 93.06}, "sites": [["Na", "4i", 0.1531, 0, 0.0345], ["Na", "4i", 0.1674, 0, 0.3608], ["Ge", "4i", 0.01, 0, 0.207], ["Ge", "4i", 0.0433, 0, 0.5885], ["Ge", "4i", 0.3273, 0, 0.2376], ["P", "4i", 0.2522, 0, 0.804], ["P", "4i", 0.373, 0, 0.4373], ["P", "4i", 0.4356, 0, 0.1288]], "relaxed_in": "r²SCAN", "starting_structure": "a calculated one from the Open Quantum Materials Database"}, "values": {"conductivity_W_per_m_K": null}, "ground_state": {"method": "r²SCAN", "program": "dft", "energy_above_hull_meV_per_atom": 0, "magnetic_order": "none"}, "notes_on_the_results": {"notes": ["The conductivity isn't settled, since at 600 K the calculated widths of its phonons are on average 9.0% of their frequencies, and we trust this perturbation theory only up to 8%. Without four-phonon scattering, whose calculated rates are unsure once they are so high, the mean width would be 4.6%. The fitted force constants give no imaginary phonon.", "The solution itself came to 0.82 W/(m K), as a mean over directions. That and the figures below may be far off, and count as no values. In our tests, crystals that were too anharmonic mostly came out at 0.4 to 0.9 times their measured conductivities, but CuI at 4 times. The force constants were fitted to the forces in 86 randomly displaced supercells, with Born charges found by perturbation theory with r²SCAN.", "By direction, the solution came to 0.43 W/(m K) along a, 1.57 along b and 0.44 along c, and its principal values are 0.29, 0.60 and 1.57. The lowest lies 43° from a.", "The heat capacity is 1.79 MJ/(m³ K). In displacements as large as classical thermal motion's, the cubic forces are 25% of the harmonic ones. The strongest bonds set that figure, which says little of a loosely held atom. Over all the modes, most of which carry little heat, the phonons' widths are on average 9.0% of their frequencies, and would be 4.6% without four-phonon scattering. Four-phonon collisions make 30% of the scattering of those that carry the heat.", "Half of the heat is carried by phonons below 44 cm⁻¹, and nine tenths below 148, in a spectrum that reaches 390 and whose widest gap runs from 212 to 263. Half is carried by free paths of over 6.7 nm, in modes that hold 0.92% of the heat capacity. Half is carried by phonons that are faster than 2.3 km/s, and half by those that live longer than 2.8 ps. These medians follow whichever modes still carry the heat, so more scattering can raise them. Those figures are of the mean over directions. In the worst one, half of the heat is carried by modes that hold 0.24% of the heat capacity, and the carriers' velocities have a median component that way of 1.0 km/s, and their lifetimes a median of 3.2 ps. In the best, those are 1.1%, 2.0 km/s and 2.0 ps.", "By frequency, in steps of 50 cm⁻¹ from zero, the shares of the heat are 58, 17, 16, 3, 0, 0 and 3%, with 2% above 350. By branch, counted from the lowest at each wavevector, the first 6 carry 14, 21, 25, 4, 3 and 3%, and the other 42 together 28%.", "These are the 8 modes with the largest shares of the heat on this mesh of 450 wavevectors, each with its number of equivalent wavevectors, its frequency, speed and lifetime, and their joint share: branch 3 at q = (0, 1/15, 0), ×2, 38 cm⁻¹, 6.0 km/s, 8.9 ps, 5.1%; branch 3 at q = (1/3, 1/15, −1/5), ×4, 42 cm⁻¹, 5.2 km/s, 5.2 ps, 3.4%; branch 3 at q = (1/3, 1/15, 0), ×4, 43 cm⁻¹, 5.4 km/s, 4.2 ps, 3.3%; branch 3 at q = (0, 1/15, 1/5), ×4, 42 cm⁻¹, 5.1 km/s, 4.4 ps, 3.1%; branch 3 at q = (0, 0, 1/5), ×2, 25 cm⁻¹, 4.4 km/s, 9.3 ps, 2.7%; branch 2 at q = (0, 1/15, 1/5), ×4, 26 cm⁻¹, 3.0 km/s, 8.6 ps, 2.1%; branch 2 at q = (1/3, 1/15, 0), ×4, 25 cm⁻¹, 2.8 km/s, 9.7 ps, 2.0%; branch 2 at q = (1/3, 1/15, 1/5), ×4, 35 cm⁻¹, 2.9 km/s, 9.5 ps, 1.9%. The modes nearest Γ also stand for the longer waves that the mesh misses, so their shares, and those of the lowest frequencies, depend on the mesh. The four-phonon rates are sampled at random, so the lifetime and share of a mode that is scattered mostly that way can be far off.", "It would be 45% higher without four-phonon scattering, the same with one isotope of each element, and 1% lower by relaxation times, which treat every collision as resisting the flow. Tunnelling between modes gives 27% of it, or 0.22 W/(m K), which is left out of the shares of the heat above. Our own correction for the longest sound waves, which phono3py's mesh samples poorly, gives 10% of the conductivity. In grains of 100 nm, whose walls scatter every phonon, it is 0.74 W/(m K), or 90% as much. That includes 0.22 W/(m K) of tunnelling, which was calculated again with the walls' scattering added to the modes' widths. Of the heat in those grains, tunnelling aside, half is carried below 47 cm⁻¹ and nine tenths below 154, and the lowest three branches carry 56%. With tunnelling, the conductivity within such a grain is 0.39 W/(m K) along a, 1.43 along b and 0.40 along c. Tunnelling isn't calculated again for the mean values without four-phonon scattering and with one isotope of each element, but is held at 0.22 W/(m K).", "By the fitted force constants, the lowest optical mode at Γ is 49 cm⁻¹, with 64% of its kinetic energy on Ge (25% on Ge1 and 24% on Ge2) and 29% on P (13% on P2 and 10% on P1); and the lowest mode of the waves that double the cell, at q = (0, 0, 1/2), is 26 cm⁻¹, moving the atoms mostly along a, with 70% of its kinetic energy on Ge (33% on Ge2 and 21% on Ge1) and 24% on P (13% on P2). Under 40 cm⁻¹ the fit can be off by tens of cm⁻¹, and can hide a weak instability. A mode can be low because its atoms are heavy, so these shares needn't show which atom is held most loosely.", "At 600 K its phonons are strongly damped. Heat then also shifts their frequencies, which is left out, and can change the value by a third or more.", "A separate calculation of its harmonic spectrum, by frozen waves, found no imaginary mode at its own wavevectors."]}, "run_times": {"this_property": ["Drawing of randomly displaced supercells: 1 s on 4 vCPUs (Intel Xeon).", "r²SCAN single point, 90 runs: from 8 s (64 atoms, 6 k-points) to 30 s (80 atoms, 2×2×2 k-mesh) on 16 vCPUs (AMD EPYC), summing to 24 min.", "r²SCAN DFPT permittivity and Born charges with their ground state (16 atoms, 60 k-points, further k-points of its own for the field's response): 72 s on 16 vCPUs (AMD EPYC).", "phono3py and FourPhonon, phonon Boltzmann transport with three-phonon scattering and randomly sampled four-phonon processes, after a fit of force constants to given forces (16 atoms, 450 three-phonon q-points): 4.2 min on 16 vCPUs (Intel Xeon).", "Together these used 7.8 vCPU-hours."]}}